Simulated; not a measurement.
{"formula": "RaEu2NiO5", "space_group": "Immm", "property": "magnetic ordering temperature, exchange couplings and magnons", "method": {"name": "r²SCAN+U (U = 5.4 eV on Eu and 2.4 eV on Ni) linear response, with a classical Monte Carlo", "program": "The DFT code and UppASD 6.0.2", "known_error": "Our tests had too few crystals with such spins to give its error."}, "notes": ["These values belong to the calculated collinear order, which may well not be the real one, and another order would have others.", "The spins are turned slightly, with all the electrons free to relax, and the energy is mapped on E = −Σ J e·e over pairs of unit vectors, so a positive J favours parallel spins.", "The response is on a k-mesh of 75 points, with 192 empty bands and a smearing of 0.05 eV.", "The Curie–Weiss temperature is much rougher than an ordering temperature, and can have the wrong sign where couplings compete.", "With a U the couplings and magnons may still be too strong. Classical spins order too low, which can hide that in the temperature.", "The values leave out spin–orbit coupling.", "The remaining notes are on the crystal's structure and ground state.", "Nearly all the compounds of Ra from which the hull is built are copies of like elements' compounds, so a missing competing phase is likelier than usual.", "r²SCAN puts Eu's filled 4f levels too high, which narrows the gap of a compound of divalent Eu or closes it, and its volume can be 5% too small. It also binds trivalent Eu too weakly, by about 0.6 eV for each Eu atom beyond its usual error, in our test against measurement.", "Beside the open 4f shell of trivalent Ce, Eu or Yb, the gap in r²SCAN+U usually opens at the 4f levels, and was 4 to 8 times too narrow in our tests on five oxides.", "r²SCAN+U can choose the wrong magnetic order, or give one to a crystal that really has none."], "caution": "Some of these results are doubtful; see the notes after them.", "values": {"neel_temperature_K": null}, "structure": {"cell": {"a": 3.839, "b": 5.908, "c": 11.525}, "sites": [["Ra", "2a", 0, 0, 0], ["Eu", "4j", 0.5, 0, 0.2972], ["Ni", "2c", 0.5, 0.5, 0], ["O", "2d", 0.5, 0, 0.5], ["O", "8l", 0, 0.2373, 0.3532]], "relaxed_in": "r²SCAN+U (U = 2.4 eV on Ni)", "starting_structure": "a guess, made by putting other elements into another crystal's structure, with its cell estimated from like compounds, by learned potentials and a fit to DFT's volumes"}, "ground_state": {"method": "r²SCAN+U", "program": "dft", "energy_above_hull_meV_per_atom": 0, "magnetic_order": "antiferromagnetic"}, "notes_on_the_results": {"notes": ["None of the figures below is given as a value, since its Eu has the moment of the trivalent ion, whose real orbital moment cancels its spin, so that the real crystal may lack the model's spins on Eu.", "In this calculation it is an insulator. Its spins are Eu 6.01 and Ni 1.93 μB, with what they induce around them.", "The chief couplings in meV, each with the first atom's number of such neighbours and how their spins lie: Eu–Ni −1.9 (2 at 3.02 Å, half opposed), +4.6 (2 at 4.52 Å, parallel); Eu–Eu −0.03 (4 at 3.69 Å, half opposed), +0.21 (2 at 3.84 Å, opposed); Ni–Ni −23.3 (2 at 3.84 Å, opposed).", "All of one atom's couplings add up to: Eu +8.91, Ni +65.9 meV. In such a sum each counts as positive where it favours this order. The model fades them out between 7 and 14 Å, and each sum is of the faded ones, though the chief couplings are given whole. In the model, parallel spins lie 18 meV per spin above this order, with the structure held.", "Cooled in UppASD, the model ends in a spiral or canted state, 0.06 meV per spin below this order. That gain is 0.4% of the cooled state's energy. In that state the Eu–Ni pairs at 3.02 Å that are parallel in this order have a mean cosine of 0.00, and the Eu–Ni pairs at 3.02 Å that are opposed in this order have a mean cosine of −0.17.", "In a classical Monte Carlo (UppASD) the cooled state orders at 52 K, against 196 K in mean field. That state isn't the collinear order that was calculated, but is nearly level with it and has no net moment either. The Curie–Weiss temperature is +4.8 K for these classical spins.", "With the same couplings, quantum spins that all had one S would have mean-field and Curie–Weiss temperatures (S + 1)/S times as large as these classical ones. But the model's moments differ in size, and if the real spins do too, no such factor holds.", "The remaining notes are on the crystal's structure and ground state.", "Its Eu has a moment of about 6 μB, which marks it as trivalent, or nearly so. The real trivalent ion has no moment in its ground state, since its orbital moment, which is left out here, cancels its spin. r²SCAN+U also puts its one empty majority-spin 4f level at or just above the Fermi level, which closes any real gap or makes it far too narrow."]}, "run_times": {"this_property": ["r²SCAN+U single point (18 atoms, 60 k-points, spin-polarised, light settings): 74 s on 16 vCPUs (Intel Xeon).", "r²SCAN+U single point with exchange couplings (18 atoms, 75 k-points, spin-polarised): 4.2 min on 16 vCPUs (AMD EPYC).", "UppASD, classical Heisenberg Monte Carlo temperature scan with the model's ground state and spin waves (6 spins and 780 couplings per cell, supercells of some thousands of spins): 59 s on 16 vCPUs (Intel Xeon).", "Together these used 1.7 vCPU-hours."]}}